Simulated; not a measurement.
{"material": "monolayer WSSe (Se side down) on VN(100)", "family": "contacts to monolayer semiconductors", "design": {"channel": "Se-down-WSSe", "contact": "VN", "face": null}, "system": "monolayer WSSe (Se side down) on VN(100)", "channel": "WSSe (Se side down)", "contact": "VN", "contact_structure": "rock salt", "contact_face": "(100)", "method": "One unstrained sheet on a slab of the contact, relaxed in r²SCAN+rVV10 by our DFT code, with 0.1 eV of Gaussian smearing, from a structure that the learned potential PET-MAD had chosen and relaxed. The free sheet's HSE06 band edges, with spin–orbit shifts from r²SCAN in VASP, are placed by the electrostatic potential at the sheet's innermost atoms. The values are the cells' weighted mean.", "check_against_measurements": {"summary": "Against published spectra of 18 monolayers on clean conductors (such as those of Bruix et al.), hole barriers were 0.20 eV off (root mean square, and 0.64 at worst), and the change from one channel to another 0.13 eV off, while three monolayer transistors' electron barriers (Xing et al. and Liu et al.) were 0.16 to 0.63 eV under the calculated ones. The change from one contact to another is much less sure: in those spectra it was 0.23 eV off, no better than predicting no change (0.20), and in devices, mostly of thicker flakes that were calculated as one sheet, it was 0.34 eV off against 0.42, a gain that rests on one laboratory's series, with only 5 of 14 large calculated changes measured at half their size or more. One more measured contact gave no result, as its relaxation didn't settle. A later comparison, with one spectrum each of MoSSe, WSSe, PtTe₂, phosphorene, arsenene and PbI₂ (such as that of Sakano et al.), was worse: their hole barriers were 0.38 eV off (0.73 for phosphorene), and a change of channel 0.41 eV, against 0.73 for predicting none. Beyond those, only the dichalcogenides of Mo and W, PtSe₂, InSe and GaSe were compared. The other properties, the metallic compounds and most of the other contacts weren't.", "properties": {"electron barrier": {"bar": "missed, with an error of 0.23 eV in a change of contact in spectra, against 0.20 for predicting no change, though it met the bar in devices and, over all the spectra, for a change of channel", "least_change_taken_as_resolved": "0.45 eV"}, "hole barrier": {"bar": "missed, with an error of 0.23 eV in a change of contact in spectra, against 0.20 for predicting no change, though it met the bar in devices and, over all the spectra, for a change of channel", "least_change_taken_as_resolved": "0.45 eV"}}, "failed": {"a barrier's change between two contacts, against spectra": "an error in a change of 0.23 eV, against a bar of 0.40 and 0.20 for predicting no change, though it beat that against devices"}}, "limits": "This is an ideal, clean and static contact to an undoped sheet, unlike a metal that is evaporated straight onto one. The free sheet's edges are moved rigidly, which leaves out the contact's screening of the gap and the mixing of their states. Barriers read from transistors can be far lower. Only pure Fe, Co and Ni have spin, and no charge density wave is looked for, though a contact's free top layer can relax into one. The sheet can shift one thin slab's work function by up to about 0.3 eV.", "notes": ["its edges are moved with the potential at its middle, so once carriers enter a band that lies on one side, the barriers can be off by about 0.3 eV"], "definitions": "The electron barrier is the sheet's conduction edge less the Fermi level, and the hole barrier the Fermi level less its valence edge. The spacing is between the two facing planes of atoms. The work of separation parts the two without letting either relax.", "free_sheet": {"structure": "Janus 2H", "lattice_A": [3.233, 3.233], "ionisation_energy_eV": 5.216, "electron_affinity_eV": 3.286}, "values": {"electron_barrier_eV": 0.565, "hole_barrier_eV": 1.365, "work_function_of_slab_underside_eV": 3.78, "vacuum_level_change_on_adding_sheet_eV": 0.803, "rigid_work_of_separation_J_per_m2": 0.535, "spacing_between_outer_planes_A": 3.078}, "cells": [{"contact_thickness": "5 planes", "contact_strains": [-0.0224, -0.0324], "area_A2": 63.36, "weight": 0.5, "values": {"electron_barrier_eV": 0.591, "hole_barrier_eV": 1.339, "work_function_of_slab_underside_eV": 3.784, "vacuum_level_change_on_adding_sheet_eV": 0.825, "rigid_work_of_separation_J_per_m2": 0.526, "spacing_between_outer_planes_A": 3.088}, "largest_force_eV_per_A": 0.029, "structure_from_learned_potential": {"cell_A": [[0.0, 5.6, 0.0], [-11.315, -2.8, 0.0], [0.0, 0.0, 28.818]], "symbols": ["W", "S", "Se", "W", "S", "Se", "W", "S", "Se", "W", "S", "Se", "W", "S", "Se", "W", "S", "Se", "W", "S", "Se", "V", "V", "V", "V", "V", "V", "V", "V", "N", "N", "N", "N", "N", "N", "N", "N", "V", "V", "V", "V", "V", "V", "V", "V", "N", "N", "N", "N", "N", "N", "N", "N", "V", "V", "V", "V", "V", "V", "V", "V", "N", "N", "N", "N", "N", "N", "N", "N", "V", "V", "V", "V", "V", "V", "V", "V", "N", "N", "N", "N", "N", "N", "N", "N", "V", "V", "V", "V", "V", "V", "V", "V", "N", "N", "N", "N", "N", "N", "N", "N"], "positions_A": [[-14.112, 3.716, 20.276], [-14.113, 5.578, 21.816], [-14.113, 5.58, 18.572], [-10.878, 3.714, 20.278], [-10.883, 5.578, 21.817], [-10.888, 5.578, 18.58], [-12.499, 6.51, 20.276], [-12.496, 8.379, 21.814], [-12.489, 8.374, 18.594], [-7.642, 3.71, 20.279], [-7.648, 5.579, 21.817], [-7.655, 5.575, 18.594], [-9.267, 6.511, 20.279], [-9.262, 8.378, 21.817], [-9.251, 8.376, 18.591], [-4.412, 3.71, 20.276], [-4.413, 5.579, 21.814], [-4.416, 5.574, 18.596], [-6.031, 6.515, 20.279], [-6.027, 8.378, 21.818], [-6.021, 8.378, 18.578], [-0.016, 0.002, 15.319], [-2.836, 0.007, 15.313], [-5.656, 0.003, 15.317], [-8.475, -0.015, 15.332], [0.01, 2.764, 15.349], [-2.832, 2.761, 15.354], [-5.674, 2.764, 15.351], [-8.51, 2.783, 15.336], [-9.897, -1.415, 15.584], [-1.416, 1.386, 15.595], [-4.251, 1.386, 15.595], [-7.086, 1.386, 15.585], [-9.912, 1.385, 15.565], [-1.42, 4.185, 15.552], [-4.247, 4.185, 15.553], [-7.071, -1.415, 15.564], [-9.901, 1.4, 13.541], [-1.414, 4.2, 13.541], [-4.243, 4.2, 13.541], [-7.072, -1.4, 13.541], [-9.901, -1.4, 13.541], [-1.414, 1.4, 13.541], [-4.243, 1.4, 13.541], [-7.072, 1.4, 13.541], [-8.487, 2.8, 13.312], [-11.316, 2.8, 13.312], [-2.829, 0.0, 13.312], [-5.658, 0.0, 13.312], [-8.487, 0.0, 13.312], [-11.316, 0.0, 13.312], [-2.829, 2.8, 13.312], [-5.658, 2.8, 13.312], [-8.487, 0.0, 11.146], [-11.316, 0.0, 11.146], [-2.829, 2.8, 11.146], [-5.658, 2.8, 11.146], [-8.487, 2.8, 11.146], [-11.316, 2.8, 11.146], [-2.829, 0.0, 11.146], [-5.658, 0.0, 11.146], [-7.072, 1.4, 11.311], [-9.901, 1.4, 11.311], [-1.414, 4.2, 11.311], [-4.243, 4.2, 11.311], [-7.072, -1.4, 11.311], [-9.901, -1.4, 11.311], [-1.414, 1.4, 11.311], [-4.243, 1.4, 11.311], [-7.072, -1.4, 9.208], [-9.901, -1.4, 9.208], [-1.414, 1.4, 9.208], [-4.243, 1.4, 9.208], [-7.072, 1.4, 9.208], [-9.901, 1.4, 9.208], [-1.414, 4.2, 9.208], [-4.243, 4.2, 9.208], [-5.658, 0.0, 9.142], [-8.487, 0.0, 9.142], [0.0, 2.8, 9.142], [-2.829, 2.8, 9.142], [-5.658, 2.8, 9.142], [-8.487, 2.8, 9.142], [0.0, 5.6, 9.142], [-2.829, 0.0, 9.142], [-5.658, 2.8, 7.259], [-8.487, 2.8, 7.259], [0.0, 0.0, 7.259], [-2.829, 0.0, 7.259], [-5.658, 0.0, 7.259], [-8.487, 0.0, 7.259], [0.0, 2.8, 7.259], [-2.829, 2.8, 7.259], [-4.243, 4.2, 7.0], [-7.072, -1.4, 7.0], [-9.901, -1.4, 7.0], [-1.414, 1.4, 7.0], [-4.243, 1.4, 7.0], [-7.072, 1.4, 7.0], [-9.901, 1.4, 7.0], [-1.414, 4.2, 7.0]]}, "structure_after_dft": {"cell_A": [[0.0, 5.6, 0.0], [-11.315, -2.8, 0.0], [0.0, 0.0, 28.818]], "symbols": ["W", "S", "Se", "W", "S", "Se", "W", "S", "Se", "W", "S", "Se", "W", "S", "Se", "W", "S", "Se", "W", "S", "Se", "V", "V", "V", "V", "V", "V", "V", "V", "N", "N", "N", "N", "N", "N", "N", "N", "V", "V", "V", "V", "V", "V", "V", "V", "N", "N", "N", "N", "N", "N", "N", "N", "V", "V", "V", "V", "V", "V", "V", "V", "N", "N", "N", "N", "N", "N", "N", "N", "V", "V", "V", "V", "V", "V", "V", "V", "N", "N", "N", "N", "N", "N", "N", "N", "V", "V", "V", "V", "V", "V", "V", "V", "N", "N", "N", "N", "N", "N", "N", "N"], "positions_A": [[-14.107, 3.745, 20.243], [-14.108, 5.609, 21.772], [-14.108, 5.608, 18.534], [-10.87, 3.744, 20.242], [-10.877, 5.609, 21.772], [-10.886, 5.608, 18.537], [-12.493, 6.542, 20.241], [-12.489, 8.41, 21.772], [-12.484, 8.406, 18.547], [-7.637, 3.743, 20.241], [-7.645, 5.61, 21.772], [-7.654, 5.607, 18.543], [-9.262, 6.543, 20.241], [-9.254, 8.41, 21.772], [-9.244, 8.407, 18.542], [-4.407, 3.742, 20.241], [-4.41, 5.61, 21.772], [-4.413, 5.607, 18.547], [-6.028, 6.544, 20.242], [-6.022, 8.409, 21.772], [-6.014, 8.408, 18.536], [-0.006, -0.008, 15.311], [-2.829, -0.017, 15.306], [-5.656, -0.017, 15.309], [-8.483, -0.006, 15.318], [0.001, 2.802, 15.328], [-2.827, 2.815, 15.332], [-5.663, 2.811, 15.33], [-8.492, 2.798, 15.32], [-9.907, -1.404, 15.582], [-1.42, 1.397, 15.577], [-4.244, 1.397, 15.57], [-7.068, 1.396, 15.579], [-9.898, 1.397, 15.587], [-1.411, 4.198, 15.598], [-4.245, 4.198, 15.599], [-7.078, -1.403, 15.594], [-9.901, 1.4, 13.504], [-1.414, 4.2, 13.504], [-4.243, 4.2, 13.504], [-7.072, -1.4, 13.504], [-9.901, -1.4, 13.504], [-1.414, 1.4, 13.504], [-4.243, 1.4, 13.504], [-7.072, 1.4, 13.504], [-8.487, 2.8, 13.337], [-11.316, 2.8, 13.337], [-2.829, 0.0, 13.337], [-5.658, 0.0, 13.337], [-8.487, 0.0, 13.337], [-11.316, 0.0, 13.337], [-2.829, 2.8, 13.337], [-5.658, 2.8, 13.337], [-8.487, 0.0, 11.179], [-11.316, 0.0, 11.179], [-2.829, 2.8, 11.179], [-5.658, 2.8, 11.179], [-8.487, 2.8, 11.179], [-11.316, 2.8, 11.179], [-2.829, 0.0, 11.179], [-5.658, 0.0, 11.179], [-7.072, 1.4, 11.328], [-9.901, 1.4, 11.328], [-1.414, 4.2, 11.328], [-4.243, 4.2, 11.328], [-7.072, -1.4, 11.328], [-9.901, -1.4, 11.328], [-1.414, 1.4, 11.328], [-4.243, 1.4, 11.328], [-7.072, -1.4, 9.255], [-9.901, -1.4, 9.255], [-1.414, 1.4, 9.255], [-4.243, 1.4, 9.255], [-7.072, 1.4, 9.255], [-9.901, 1.4, 9.255], [-1.414, 4.2, 9.255], [-4.243, 4.2, 9.255], [-5.658, 0.0, 9.148], [-8.487, 0.0, 9.148], [0.0, 2.8, 9.148], [-2.829, 2.8, 9.148], [-5.658, 2.8, 9.148], [-8.487, 2.8, 9.148], [0.0, 5.6, 9.148], [-2.829, 0.0, 9.148], [-5.658, 2.8, 7.252], [-8.487, 2.8, 7.252], [0.0, 0.0, 7.252], [-2.829, 0.0, 7.252], [-5.658, 0.0, 7.252], [-8.487, 0.0, 7.252], [0.0, 2.8, 7.252], [-2.829, 2.8, 7.252], [-4.243, 4.2, 6.992], [-7.072, -1.4, 6.992], [-9.901, -1.4, 6.992], [-1.414, 1.4, 6.992], [-4.243, 1.4, 6.992], [-7.072, 1.4, 6.992], [-9.901, 1.4, 6.992], [-1.414, 4.2, 6.992]]}}, {"contact_thickness": "6 planes", "contact_strains": [-0.0224, -0.0324], "area_A2": 63.36, "weight": 0.5, "values": {"electron_barrier_eV": 0.54, "hole_barrier_eV": 1.39, "work_function_of_slab_underside_eV": 3.776, "vacuum_level_change_on_adding_sheet_eV": 0.782, "rigid_work_of_separation_J_per_m2": 0.545, "spacing_between_outer_planes_A": 3.067}, "largest_force_eV_per_A": 0.026, "structure_from_learned_potential": {"cell_A": [[0.0, 5.6, 0.0], [-11.315, -2.8, 0.0], [0.0, 0.0, 31.027]], "symbols": ["W", "S", "Se", "W", "S", "Se", "W", "S", "Se", "W", "S", "Se", "W", "S", "Se", "W", "S", "Se", "W", "S", "Se", "V", "V", "V", "V", "V", "V", "V", "V", "N", "N", "N", "N", "N", "N", "N", "N", "V", "V", "V", "V", "V", "V", "V", "V", "N", "N", "N", "N", "N", "N", "N", "N", "V", "V", "V", "V", "V", "V", "V", "V", "N", "N", "N", "N", "N", "N", "N", "N", "V", "V", "V", "V", "V", "V", "V", "V", "N", "N", "N", "N", "N", "N", "N", "N", "V", "V", "V", "V", "V", "V", "V", "V", "N", "N", "N", "N", "N", "N", "N", "N", "V", "V", "V", "V", "V", "V", "V", "V", "N", "N", "N", "N", "N", "N", "N", "N"], "positions_A": [[-10.097, 3.708, 22.485], [-10.098, 5.577, 24.023], [-10.102, 5.573, 20.804], [-6.868, 3.708, 22.485], [-6.867, 5.577, 24.023], [-6.86, 5.573, 20.803], [-8.482, 6.514, 22.486], [-8.482, 8.376, 24.025], [-8.482, 8.378, 20.781], [-3.637, 3.71, 22.489], [-3.632, 5.577, 24.026], [-3.622, 5.574, 20.801], [-5.248, 6.513, 22.487], [-5.253, 8.377, 24.026], [-5.257, 8.376, 20.788], [-0.401, 3.713, 22.488], [-0.397, 5.577, 24.026], [-0.391, 5.577, 20.788], [-2.012, 6.509, 22.488], [-2.018, 8.377, 24.026], [-2.025, 8.374, 20.802], [-0.019, -0.028, 17.554], [-2.853, -0.012, 17.538], [-5.675, 0.001, 17.522], [-8.496, 0.004, 17.517], [0.002, 2.797, 17.521], [-2.819, 2.781, 17.536], [-5.65, 2.767, 17.553], [-8.493, 2.764, 17.558], [-9.905, -1.414, 17.76], [-1.415, 1.386, 17.77], [-4.243, 1.386, 17.786], [-7.077, 1.387, 17.793], [-9.912, 1.387, 17.792], [-1.429, 4.187, 17.78], [-4.254, 4.186, 17.765], [-7.079, -1.414, 17.756], [-9.901, 1.4, 15.74], [-1.414, 4.2, 15.74], [-4.243, 4.2, 15.74], [-7.072, -1.4, 15.74], [-9.901, -1.4, 15.74], [-1.414, 1.4, 15.74], [-4.243, 1.4, 15.74], [-7.072, 1.4, 15.74], [-8.487, 2.8, 15.526], [-11.316, 2.8, 15.526], [-2.829, 0.0, 15.526], [-5.658, 0.0, 15.526], [-8.487, 0.0, 15.526], [-11.316, 0.0, 15.526], [-2.829, 2.8, 15.526], [-5.658, 2.8, 15.526], [-8.487, 0.0, 13.309], [-11.316, 0.0, 13.309], [-2.829, 2.8, 13.309], [-5.658, 2.8, 13.309], [-8.487, 2.8, 13.309], [-11.316, 2.8, 13.309], [-2.829, 0.0, 13.309], [-5.658, 0.0, 13.309], [-7.072, 1.4, 13.528], [-9.901, 1.4, 13.528], [-1.414, 4.2, 13.528], [-4.243, 4.2, 13.528], [-7.072, -1.4, 13.528], [-9.901, -1.4, 13.528], [-1.414, 1.4, 13.528], [-4.243, 1.4, 13.528], [-7.072, -1.4, 11.496], [-9.901, -1.4, 11.496], [-1.414, 1.4, 11.496], [-4.243, 1.4, 11.496], [-7.072, 1.4, 11.496], [-9.901, 1.4, 11.496], [-1.414, 4.2, 11.496], [-4.243, 4.2, 11.496], [-5.658, 0.0, 11.259], [-8.487, 0.0, 11.259], [0.0, 2.8, 11.259], [-2.829, 2.8, 11.259], [-5.658, 2.8, 11.259], [-8.487, 2.8, 11.259], [0.0, 5.6, 11.259], [-2.829, 0.0, 11.259], [-5.658, 2.8, 9.082], [-8.487, 2.8, 9.082], [0.0, 0.0, 9.082], [-2.829, 0.0, 9.082], [-5.658, 0.0, 9.082], [-8.487, 0.0, 9.082], [0.0, 2.8, 9.082], [-2.829, 2.8, 9.082], [-4.243, 4.2, 9.255], [-7.072, -1.4, 9.255], [-9.901, -1.4, 9.255], [-1.414, 1.4, 9.255], [-4.243, 1.4, 9.255], [-7.072, 1.4, 9.255], [-9.901, 1.4, 9.255], [-1.414, 4.2, 9.255], [-4.243, 1.4, 7.281], [-7.072, 1.4, 7.281], [-9.901, 1.4, 7.281], [-1.414, 4.2, 7.281], [-4.243, 4.2, 7.281], [-7.072, -1.4, 7.281], [-9.901, -1.4, 7.281], [-1.414, 1.4, 7.281], [-2.829, 2.8, 7.0], [-5.658, 2.8, 7.0], [-8.487, 2.8, 7.0], [-11.316, 2.8, 7.0], [-2.829, 0.0, 7.0], [-5.658, 0.0, 7.0], [-8.487, 0.0, 7.0], [-11.316, 0.0, 7.0]]}, "structure_after_dft": {"cell_A": [[0.0, 5.6, 0.0], [-11.315, -2.8, 0.0], [0.0, 0.0, 31.027]], "symbols": ["W", "S", "Se", "W", "S", "Se", "W", "S", "Se", "W", "S", "Se", "W", "S", "Se", "W", "S", "Se", "W", "S", "Se", "V", "V", "V", "V", "V", "V", "V", "V", "N", "N", "N", "N", "N", "N", "N", "N", "V", "V", "V", "V", "V", "V", "V", "V", "N", "N", "N", "N", "N", "N", "N", "N", "V", "V", "V", "V", "V", "V", "V", "V", "N", "N", "N", "N", "N", "N", "N", "N", "V", "V", "V", "V", "V", "V", "V", "V", "N", "N", "N", "N", "N", "N", "N", "N", "V", "V", "V", "V", "V", "V", "V", "V", "N", "N", "N", "N", "N", "N", "N", "N", "V", "V", "V", "V", "V", "V", "V", "V", "N", "N", "N", "N", "N", "N", "N", "N"], "positions_A": [[-10.095, 3.741, 22.432], [-10.098, 5.609, 23.964], [-10.103, 5.606, 20.738], [-6.866, 3.741, 22.432], [-6.862, 5.609, 23.964], [-6.857, 5.606, 20.738], [-8.48, 6.544, 22.434], [-8.48, 8.408, 23.963], [-8.48, 8.407, 20.725], [-3.636, 3.742, 22.433], [-3.627, 5.608, 23.963], [-3.616, 5.606, 20.734], [-5.244, 6.543, 22.434], [-5.25, 8.408, 23.963], [-5.259, 8.407, 20.728], [-0.402, 3.743, 22.434], [-0.395, 5.608, 23.963], [-0.387, 5.607, 20.728], [-2.01, 6.542, 22.433], [-2.018, 8.408, 23.963], [-2.028, 8.406, 20.734], [-0.002, 0.007, 17.54], [-2.835, -0.007, 17.53], [-5.658, -0.017, 17.521], [-8.488, -0.014, 17.517], [0.003, 2.792, 17.52], [-2.823, 2.805, 17.53], [-5.649, 2.817, 17.539], [-8.487, 2.816, 17.543], [-9.905, -1.4, 17.812], [-1.422, 1.398, 17.8], [-4.248, 1.399, 17.791], [-7.072, 1.4, 17.781], [-9.896, 1.4, 17.789], [-1.406, 4.2, 17.799], [-4.236, 4.2, 17.814], [-7.07, -1.4, 17.813], [-9.901, 1.4, 15.723], [-1.414, 4.2, 15.723], [-4.243, 4.2, 15.723], [-7.072, -1.4, 15.723], [-9.901, -1.4, 15.723], [-1.414, 1.4, 15.723], [-4.243, 1.4, 15.723], [-7.072, 1.4, 15.723], [-8.487, 2.8, 15.544], [-11.316, 2.8, 15.544], [-2.829, 0.0, 15.544], [-5.658, 0.0, 15.544], [-8.487, 0.0, 15.544], [-11.316, 0.0, 15.544], [-2.829, 2.8, 15.544], [-5.658, 2.8, 15.544], [-8.487, 0.0, 13.294], [-11.316, 0.0, 13.294], [-2.829, 2.8, 13.294], [-5.658, 2.8, 13.294], [-8.487, 2.8, 13.294], [-11.316, 2.8, 13.294], [-2.829, 0.0, 13.294], [-5.658, 0.0, 13.294], [-7.072, 1.4, 13.547], [-9.901, 1.4, 13.547], [-1.414, 4.2, 13.547], [-4.243, 4.2, 13.547], [-7.072, -1.4, 13.547], [-9.901, -1.4, 13.547], [-1.414, 1.4, 13.547], [-4.243, 1.4, 13.547], [-7.072, -1.4, 11.507], [-9.901, -1.4, 11.507], [-1.414, 1.4, 11.507], [-4.243, 1.4, 11.507], [-7.072, 1.4, 11.507], [-9.901, 1.4, 11.507], [-1.414, 4.2, 11.507], [-4.243, 4.2, 11.507], [-5.658, 0.0, 11.249], [-8.487, 0.0, 11.249], [0.0, 2.8, 11.249], [-2.829, 2.8, 11.249], [-5.658, 2.8, 11.249], [-8.487, 2.8, 11.249], [0.0, 5.6, 11.249], [-2.829, 0.0, 11.249], [-5.658, 2.8, 9.079], [-8.487, 2.8, 9.079], [0.0, 0.0, 9.079], [-2.829, 0.0, 9.079], [-5.658, 0.0, 9.079], [-8.487, 0.0, 9.079], [0.0, 2.8, 9.079], [-2.829, 2.8, 9.079], [-4.243, 4.2, 9.253], [-7.072, -1.4, 9.253], [-9.901, -1.4, 9.253], [-1.414, 1.4, 9.253], [-4.243, 1.4, 9.253], [-7.072, 1.4, 9.253], [-9.901, 1.4, 9.253], [-1.414, 4.2, 9.253], [-4.243, 1.4, 7.28], [-7.072, 1.4, 7.28], [-9.901, 1.4, 7.28], [-1.414, 4.2, 7.28], [-4.243, 4.2, 7.28], [-7.072, -1.4, 7.28], [-9.901, -1.4, 7.28], [-1.414, 1.4, 7.28], [-2.829, 2.8, 6.972], [-5.658, 2.8, 6.972], [-8.487, 2.8, 6.972], [-11.316, 2.8, 6.972], [-2.829, 0.0, 6.972], [-5.658, 0.0, 6.972], [-8.487, 0.0, 6.972], [-11.316, 0.0, 6.972]]}}], "notes_on_the_results": {"notes": ["the sheet is polar, so its ionisation energy and affinity are those of the side that faces the contact; on the free sheet's far side the vacuum level differs from that side's by +0.71 eV, in r²SCAN"]}, "run_times": ["starting structure from the learned potential PET-MAD, 2 runs (101 to 117 atoms): 60 to 63 s each on 16 vCPUs (AMD EPYC).", "r²SCAN+rVV10 relaxation in our DFT code, 2 runs (101 to 117 atoms): 528 to 661 s each on 60 vCPUs (AMD EPYC).", "r²SCAN+rVV10 single point in our DFT code, 2 runs (101 to 117 atoms): 114 to 269 s each on 60 vCPUs (AMD EPYC).", "r²SCAN+rVV10 single points on the whole and its two parts in our DFT code, 2 runs (101 to 117 atoms): 167 to 178 s each on 60 vCPUs (AMD EPYC)."]}